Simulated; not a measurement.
{"formula": "Ag6Zn3Al", "space_group": "P2_1/m", "property": "electric field gradients and quadrupole couplings", "method": {"name": "r²SCAN", "program": "dft", "known_error": "In our tests on 74 crystals, 83 quadrupole couplings of various elements lay typically 10% from the measured ones, and within 25% four times in five, though small ones can be far off."}, "notes": ["The gradients are for atoms at rest. Vzz is the tensor's principal value of largest size. A coupling is the size of eQVzz/h, for the isotope's tabulated quadrupole moment Q (Stone, IAEA, INDC(NDS)-0833, 2021). A site's number counts its element's sites in the structure's order."], "caution": "Some of these results are doubtful; see the notes after them.", "structure": {"cell": {"a": 7.574, "b": 4.564, "c": 10.11, "beta": 113.55}, "sites": [["Ag", "2e", 0.0116, 0.25, 0.1683], ["Ag", "2e", 0.0149, 0.25, 0.6718], ["Ag", "2e", 0.2296, 0.25, 0.9846], ["Ag", "2e", 0.4335, 0.25, 0.7874], ["Ag", "2e", 0.6082, 0.25, 0.5787], ["Ag", "2e", 0.7943, 0.25, 0.3736], ["Zn", "2e", 0.2064, 0.25, 0.4719], ["Zn", "2e", 0.4033, 0.25, 0.2797], ["Zn", "2e", 0.8222, 0.25, 0.8723], ["Al", "2e", 0.6236, 0.25, 0.0834]], "relaxed_in": "r²SCAN", "starting_structure": "a calculated one from the Alexandria database"}, "values": {"sites": {"Ag1": {"Vzz_1e21_V_per_m2": 1.38, "asymmetry": 0.02}, "Ag2": {"Vzz_1e21_V_per_m2": null}, "Ag3": {"Vzz_1e21_V_per_m2": -1.83, "asymmetry": 0.22}, "Ag4": {"Vzz_1e21_V_per_m2": -2.13, "asymmetry": 0.59}, "Ag5": {"Vzz_1e21_V_per_m2": -1.33, "asymmetry": 0.45}, "Ag6": {"Vzz_1e21_V_per_m2": 1.4, "asymmetry": 0.87}, "Zn1": {"Vzz_1e21_V_per_m2": 0.96, "asymmetry": 0.96, "isotope": "67Zn", "quadrupole_coupling_size_MHz": 2.82, "highest_NQR_line_MHz": 0.751}, "Zn2": {"Vzz_1e21_V_per_m2": 0.63, "asymmetry": 0.66, "isotope": "67Zn", "quadrupole_coupling_size_MHz": 1.85, "highest_NQR_line_MHz": 0.518}, "Zn3": {"Vzz_1e21_V_per_m2": null}, "Al": {"Vzz_1e21_V_per_m2": -0.31, "asymmetry": 0.15, "Vzz_axis": "at 29° to its shortest bond (to Ag)", "isotope": "27Al", "quadrupole_coupling_size_MHz": 1.08, "highest_NQR_line_MHz": 0.323}}}, "ground_state": {"method": "r²SCAN", "program": "dft", "energy_above_hull_meV_per_atom": 28, "magnetic_order": "none"}, "notes_on_the_results": {"notes": ["In 10²¹ V/m², Vzz comes out as −0.46 (asymmetry 0.68) at Ag2 and +0.16 (asymmetry 0.04) at Zn3. That isn't given as a value, since it changes much with the k-points.", "At Al, a coarser mesh of k-points changes the gradient by 11%.", "By Löwdin's projections, Al's p orbital along the axis of Vzz holds 0.96 electrons, and the two across it 0.98 each on average. These counts move charge from anions to cations, so they compare only between sites with like neighbours, and to about 0.03 electron. In our tests an imbalance of under 0.2 electron followed the gradient poorly.", "At Ag1, Ag3, Ag4, Ag5, Ag6, Zn1 and Zn2, a coarser mesh of k-points may change the gradient by up to a quarter, or by 0.04 × 10²¹ V/m² where it is small.", "Where the asymmetry is near 1, Vzz's sign and axis say little."]}, "run_times": {"this_property": ["r²SCAN single point with electric field gradients, 2 runs (20 atoms): 52 s (280 k-points) and 85 s (616 k-points) on 16 vCPUs (Intel Xeon).", "r²SCAN single point (20 atoms, 280 k-points): 32 s on 16 vCPUs (AMD EPYC).", "Together these used 45 vCPU-minutes."]}}